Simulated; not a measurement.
{"formula": "Mg3HfIn4", "space_group": "I4/mmm", "property": "plasma frequency and Fermi velocity", "method": {"name": "r²SCAN", "program": "The DFT code and BoltzTraP2 26.3.1", "known_error": "In our tests on 28 metals, its plasma frequencies missed the measured ones by 13% in the median and were mostly too high, most of all in the magnets Fe and FeSn, at 1.7 and 2.6 times the measured."}, "notes": ["BoltzTraP2 interpolated the bands from 814 irreducible k-points. The sums over the Fermi surface are at 300 K, without spin–orbit coupling. The plasma frequency is Drude's, unscreened. All electrons are taken to have one mean free path λ, which isn't calculated. Correlations that make electrons heavier are left out."], "values": {"plasma_frequency_eV": 4.86, "rms_fermi_velocity_1e5_m_per_s": 6.98, "resistivity_times_mean_free_path_1e-16_ohm_m2": 16.2, "lowest_plasma_frequency_eV": 4.7, "highest_plasma_frequency_eV": 5.16, "resistivity_times_mean_free_path_along_best_axis_1e-16_ohm_m2": 13.6, "resistivity_times_mean_free_path_along_worst_axis_1e-16_ohm_m2": 17.9}, "structure": {"cell": {"a": 4.486, "c": 17.437}, "sites": [["Mg", "2a", 0, 0, 0], ["Mg", "4e", 0, 0, 0.2525], ["Hf", "2b", 0, 0, 0.5], ["In", "8g", 0, 0.5, 0.1233]], "relaxed_in": "r²SCAN", "starting_structure": "a calculated one from the Alexandria database"}, "ground_state": {"method": "r²SCAN", "program": "dft", "energy_above_hull_meV_per_atom": 55, "magnetic_order": "none"}, "notes_on_the_results": {"notes": ["The plasma frequency is 4.70 eV in the ab plane and 5.16 along c, with a root mean square of 4.86. On their own k-mesh, these sums have 0.41 states per eV and atom at the Fermi level.", "The resistivity times λ is 17.9 × 10⁻¹⁶ Ω m² in the ab plane and 13.6 along c, with a harmonic mean of 16.2.", "The remaining notes are on the crystal's structure and ground state.", "The crystal's relaxation began in space group C2/m with 8 atoms in the primitive cell, and ended within 0.03 Å of the higher symmetry of space group I4/mmm."]}, "run_times": {"this_property": ["r²SCAN single point with band energies, 5 runs (8 atoms, 243 k-points): from 10 s (bands at 126 k-points) to 20 s (bands at 814 k-points) on 16 vCPUs (AMD EPYC), summing to 68 s.", "BoltzTraP2, band interpolation and Boltzmann transport, 3 runs (8 atoms, 5 bands): from 11 s (126 irreducible k-points) to 14 s (814 irreducible k-points) on 4 vCPUs (AMD EPYC), summing to 36 s.", "Together these used 21 vCPU-minutes."]}}